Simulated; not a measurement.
{"film": "amorphous In–Ga–Zn oxide (In:Ga:Zn = 3:2:1)", "defect": "one added H", "method": "Plane-wave PAW DFT in VASP 6.6.1, with the potentials In_d, Ga_d_GW, Zn, O and H, at 450 eV, in a periodic amorphous cell of about 72 metal atoms, made self-consistent at the one k-point (¼, ¼, ¼). Each run begins with a rough one in PBEsol, which in a charged cell gives a BRMIX warning, as it starts from neutral atoms. Every run is a single point at a structure that r²SCAN relaxed in our DFT code, in a cell that a learned potential had quenched. A defect's structure is a minimum from a search about one site. It needn't be the lowest there, nor its charge the stable one. The cell has one defect for about 100 O, and a uniform background cancels any charge. Its O are matched to the perfect film's by the least movement, which also names any vacant site, and a distance from the defect is from the nearest of that site and its H. r²SCAN and LAK are meta-GGAs, and HSE06 is a screened hybrid. A shift is a core electron's binding energy, as XPS sees it, less its element's mean in the perfect cell. An initial-state shift has no hole, and is that of the depth of r²SCAN's 1s level, for the metals too. A shift with the hole comes from the cost in total energy of taking an electron from one atom's O 1s, In 3d, Ga 2p or Zn 2p shell and out of the cell, while the valence electrons relax, without spin, and the atoms and the other core electrons are held. That cost less the 1s level's depth is set against its mean over eight O, or two atoms of that metal, drawn at random from the perfect cell, and the difference is added to the initial-state shift. A defect's cell is aligned with the perfect one on the levels of the half of the atoms that lie furthest from the defect. The atoms described are any hydroxyl's O, the nearest metal to any H on metal and, where electrons are trapped, the nearby metal or pair of metals whose spheres gain most s electrons in r²SCAN. Beside an H, those must also match the metals that hold the electrons in our DFT code. If that leaves no O or no metal, the most changed one is added, which is that within 4 Å whose 1s level the defect moves most, up or down. In, Ga and Zn count as bonded to O within 2.65, 2.35 and 2.5 Å, and to H within 2.45, 2.2 and 2.25, and H to O within 1.3.", "film's_making": "The film is modelled by 8 cubic, periodic and stoichiometric cells of 174 atoms, with no surface and no hydrogen of their own. A learned potential cooled each from a melt, at 10 K/ps from 1,900 to 700 K, at no pressure. r²SCAN relaxed the cells to zero pressure, though a cube keeps a shear stress of about 1 GPa, and aged them: it put a vacancy (neutral, and +2) or a proton at each O, or a hydride beside each metal atom, relaxed, undid that and relaxed again, and kept any form that was over 0.04 eV lower with no O–O or metal–metal bond. A wider search can still find lower ones. A sputtered or ALD film isn't made so, and its structure may differ.", "known_errors": "An initial-state shift can have the wrong sign beside a defect: in our first 450 or so defects, r²SCAN's hole added 0.4 to 1.0 eV at a hydroxyl, and took 0.3 to 1.0 eV from a metal with trapped electrons, 0.2 ± 0.1 from a hydride's metal and 0.1 ± 0.2 from an O beside a vacancy. Beside a charged defect that was alone, with no free carriers, the shifts would be roughly 0.2 eV higher for each positive charge and lower for each negative one, which can be 100% of them, and that isn't added. The few drawn atoms leave the zero of the shifts with a hole unsure by about 0.04 eV, or 8% of a shift of 0.5 eV. In five defects' cells, a cutoff of 600 eV or four k-points moved r²SCAN's shifts by at most 0.01 eV, or 2% of their mean size. Between gases, such shifts were within about 5% of those of PySCF with all electrons, though each metal had only two or three gases. No larger cell was tried, and no second code has repeated a film.", "lab_check": "Against hydroxyls' measured O 1s shifts in eight crystalline hydroxides and oxyhydroxides, r²SCAN's were 14% (0.16 eV) off on average, mostly too small, which passes our bar of 25%. LAK's and HSE06's were 12% off. In amorphous InGaZnO₄, ZnGa₂O₄ and ZnAl₂O₄, seven separations of O 1s from a metal's line, less the same in that metal's own oxide, were 92% (0.23 eV) off in r²SCAN, which misses that bar, though the sources themselves scatter by 0.1 to 0.3 eV. The shifts of metal–metal bonds in GaSe and InSe had the right sign and were 33% too small, but are too few for a test. No shift at a vacancy or a hydride was checked.", "series": "XPS shifts: added H atoms in amorphous In–Ga–Zn oxide (In:Ga:Zn = 3:2:1)", "cell": {"name": "cell 7, site 76", "atoms_with_no_defect": "In36 Ga24 Zn12 O102", "side_Å": 13.07, "film's_density_g/cm³": 6.15}, "charge": "−1", "hydrogen_is": "a hydroxyl", "atoms_within_4_Å_of_the_defect_or_described_below,_by_their_numbers_in_this_cell,_xyz_in_Å": "H 174: 0.00 0.00 0.00; O 76: -0.90 0.29 -0.32; O 82: 1.55 -0.46 0.56; In 31: 1.30 -1.57 -1.43; In 27: -2.04 0.51 1.52; Ga 45: 0.92 -1.09 2.18; In 34: -0.65 2.42 -0.74; O 113: -0.32 0.17 2.67; In 14: -1.16 -0.31 -2.56; O 94: 1.42 2.46 -0.79; In 25: 2.68 1.35 0.41; O 124: -1.26 2.51 1.48; O 133: -1.04 -3.25 -0.62; O 98: -2.93 -1.39 1.41; O 84: -0.56 1.88 -3.00; O 167: 0.56 -2.89 2.04; O 89: -2.64 2.10 -1.29; O 87: 2.02 1.99 2.45; O 148: -2.75 -1.67 -1.96; O 107: 3.61 0.25 -1.15; Ga 37: 0.29 -3.79 0.50; O 132: 1.88 -3.46 -0.55", "about_this_form": ["A wider search in r²SCAN has since found a lower form at this site and charge.", "In r²SCAN this form's highest filled level lies over the conduction edge or within 0.3 eV of it, so in a larger cell the band may take its electrons.", "Its H is bonded as at charge +1, and metals nearby trap the two further electrons. Except in Ga-rich films with no In, such forms nearly always lie over their site's form at +1 in HSE06, even with the Fermi level at the conduction edge."], "atoms": [{"line": "O 1s of atom 76", "is": "a hydroxyl's O", "neighbours_(and_how_many_O_each_metal_has)": "In at 2.17 Å (6 O), In at 2.19 Å (6 O), In at 2.34 Å (5 O); H at 0.992 Å", "from_the_defect_Å": 0.99, "in_the_perfect_film": "In at 2.08 Å (6 O), In at 2.13 Å (5 O), In at 2.27 Å (6 O)", "moved_from_there_Å": 1.0, "initial-state_shift_in_r²SCAN_eV": 0.63, "of_which_the_change_from_the_perfect_film_eV": 0.67, "shift_with_the_hole_eV": {"r²SCAN": 1.01, "LAK": 1.1, "HSE06": 0.98}}, {"line": "In 3d of atom 31", "is": "a metal with a share of the trapped electrons", "neighbours": "O at 2.10, 2.16 and 2.29 Å; nearest metal In at 2.99 Å", "from_the_defect_Å": 2.49, "in_the_perfect_film": "O at 2.08, 2.10, 2.13, 2.14 and 2.37 Å; nearest metal Ga at 2.93 Å", "moved_from_there_Å": 0.63, "s_electrons_gained_in_r²SCAN": 0.2, "initial-state_shift_in_r²SCAN_eV": 0.35, "of_which_the_change_from_the_perfect_film_eV": 0.11, "shift_with_the_hole_eV": {"r²SCAN": -0.36, "LAK": -0.39, "HSE06": -0.43}}], "other_atoms_within_4_Å": {"columns": "the atom (and its neighbours), its distance from the defect in Å, its initial-state shift in r²SCAN, and the change in that from the perfect film, in eV", "rows": ["O 82 (In2Ga) 1.71 0.09 0.11", "In 27 (6 O, was 5 O) 2.59 -0.38 -0.57", "Ga 45 (4 O) 2.61 0.15 0.09", "In 34 (6 O) 2.61 -0.61 -0.15", "O 113 (In2Ga) 2.70 -0.34 -0.17", "In 14 (5 O, was 6 O) 2.83 0.36 0.52", "O 94 (In2Zn) 2.95 -0.18 0.04", "In 25 (5 O) 3.03 0.01 0.06", "O 124 (In3Ga) 3.17 -0.21 -0.31", "O 133 (In2Ga) 3.47 0.10 0.02", "O 98 (In3Ga) 3.53 -0.15 -0.15", "O 84 (In4) 3.58 0.39 0.11", "O 167 (Ga2Zn) 3.59 0.27 -0.03", "O 89 (In3, was In4) 3.61 -0.78 -0.57", "O 87 (In2GaZn) 3.75 0.65 -0.03", "O 148 (In4) 3.77 -0.12 0.09", "O 107 (In2Ga, was In3Ga) 3.79 0.01 -0.26", "Ga 37 (4 O) 3.83 0.20 0.02", "O 132 (In2Ga2) 3.97 0.39 0.10"]}, "initial-state_shifts_in_r²SCAN_of_the_cell's_101_O_other_than_a_hydroxyl's": {"mean_change_from_the_perfect_film_of_the_13_within_4_Å_eV": -0.08, "greatest_eV": {"here": 0.7, "at_the_same_sites_in_the_perfect_film": 0.69}, "number_over_+0.8_eV": {"here": 0, "at_the_same_sites_in_the_perfect_film": 0}}, "rough_addition_to_the_shifts_beside_the_defect_if_it_were_alone,_with_no_background_or_free_carriers,_as_a_point_charge_in_the_film's_calculated_static_permittivity_eV": -0.18, "mean_seconds_for_one_hole_on_16_vCPUs,_with_the_last_two_starting_from_r²SCAN's_orbitals": {"the start in PBEsol": 238, "r²SCAN": 324, "LAK": 496, "HSE06": 2762}, "run_times": ["r²SCAN ground state, with core levels and field gradients, in VASP, 2 runs (174 to 175 atoms): 577 to 1,096 s each on 16 vCPUs (AMD EPYC, Intel Xeon).", "single points with a core hole in r²SCAN, then LAK, then HSE06, in VASP, 2 runs (175 atoms): 3,288 to 4,352 s each on 16 vCPUs (AMD EPYC, Intel Xeon).", "LAK ground state, with core levels and field gradients, in VASP (175 atoms): 1,855 s on 16 vCPUs (Intel Xeon).", "HSE06 ground state, with core levels and field gradients, in VASP (175 atoms): 4,117 s on 16 vCPUs (Intel Xeon)."]}